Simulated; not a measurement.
{"property": "migration barrier of a dopant or an impurity", "host": "Cu", "host_structure": "fcc", "guest": "Ru", "defect": "Ru on a site of Cu, paired with a vacancy of Cu", "definition": "The highest point of the lowest path that was found on which the guest can travel without end in at least one direction, counted from the defect's lowest form (a form is a relaxed local minimum). As for diffusion in equilibrium, the path needn't pass through that form, though a guest that starts there has to get out of it first. Only paths on which the vacancy stays within 3.6 Å of the guest's site count, so the path has any way that the vacancy needs round the guest as well as their exchange. It leaves out the energy to form the vacancy.", "method": "Plane-wave PAW DFT in our DFT code, on the host's r²SCAN lattice, with the supercell fixed and all atoms free. Forms were relaxed from many starts and joined by climbing-image elastic bands, in r²SCAN at 420 eV, in 108 sites with 2×2×2 k-points. In all it took 8 relaxations and 7 bands in r²SCAN. r²SCAN's barrier is from single points on the deciding structures, at 520 eV with 4×4×4 k-points. The moments were free, from one start in which none was reversed. There is no zero-point, thermal, spin–orbit or added dispersion term.", "known_errors": "r²SCAN missed 10 measured activation energies of solutes in Cu and Al by 0.23 eV on average (at worst 0.56 too low). No other host was checked. The search can miss a lower form or path. A second one, with other random starts and twice the effort, moved 3 of 97 barriers by over 0.1 eV. VASP, on the same structures, came within 0.02 eV of 18 r²SCAN barriers of closed-shell defects in hosts with a gap, on average, and 0.11 at worst.", "migration_barrier_eV": {"r2SCAN": 1.23}, "r2SCAN_barrier_is_for_travel": "in all three dimensions", "highest_hop_in_which_the_guest_moves": {"top_over_the_lowest_form_eV": {"r2SCAN": 1.23}, "top_over_its_own_lower_end_in_r2SCAN_as_relaxed_eV": 1.06}, "diffusion_by_thermal_vacancies": {"about": "The activation energy is the formation energy, less the binding (positive if they attract), plus the migration barrier, all in r²SCAN.", "r2SCAN_vacancy_formation_eV": 1.18, "r2SCAN_binding_of_the_lowest_pair_eV": 0.03, "r2SCAN_activation_energy_eV": 2.38}, "directions": {"about": "These are r²SCAN's as relaxed, and those by extent count from form A. Directions and planes are in the conventional cell, and stand for their equivalents, which together may span more dimensions than one path does. All but the lowest had a lighter search, and so are upper bounds.", "r2SCAN_barriers_by_extent_of_travel_eV": {"in all three dimensions": 1.18}}, "path": {"about": "Structures and energies here are r²SCAN's as relaxed, before the final single points, and energies count from form A. A letter stands for all of a form's copies by symmetry, and a hop may be taken either way. Up to five of the lowest forms are listed, with those on the path. Other atoms than those named may lie well off their sites.", "forms": {"A": {"r2SCAN_energy_eV": 0.0, "is": "Ru on a site of Cu, with a site of Cu empty 3.6 Å from its own. Nearest to the guest are 12 Cu at 2.55 to 2.56 Å."}, "B": {"r2SCAN_energy_eV": 0.12, "is": "Ru on a site of Cu, with a site of Cu empty 2.5 Å from its own. Nearest to the guest are 11 Cu at 2.52 to 2.58 Å."}}, "hops": [{"hop": 1, "between": ["B", "A"], "largest_moves": "Cu by 2.5 Å", "r2SCAN_energies_along_it_eV": [0.12, 0.28, 0.63, 0.82, 0.6, 0.19, 0.0]}, {"hop": 2, "between": ["B", "B"], "largest_moves": "Ru by 2.4 Å", "r2SCAN_energies_along_it_eV": [0.12, 0.3, 0.85, 1.18, 0.88, 0.31, 0.12], "is_the_highest": true, "its_moments_or_occupations_change_on_the_way": true}], "a_sequence_of_hops_that_repeats": [1, 2, 1], "at_the_highest_saddle": "Nearest to the guest are 4 Cu at 2.41 Å and 4 Cu at 2.73 Å."}, "r2SCAN_as_relaxed_by_sites_in_the_supercell_eV": {"108": 1.18}, "structures": {"about": "The cells are the host's r²SCAN ones. The atoms are those within 4.5 Å of the guest, in Å from it, as r²SCAN relaxed them. The saddle needn't lie beside the lowest form.", "space_group": "Fm-3m (225)", "conventional_cell_ang": [[3.577, 0.0, 0.0], [0.0, 3.577, 0.0], [0.0, 0.0, 3.577]], "supercell_ang": [[0.0, 0.0, 10.73], [10.73, 0.0, 0.0], [0.0, 10.73, 0.0]], "lowest_form": ["Ru 0.00 0.00 0.00", "Cu -1.82 -1.78 0.00", "Cu -1.82 1.79 0.00", "Cu -1.82 0.00 1.79", "Cu -1.82 0.00 -1.79", "Cu 0.00 -1.81 -1.81", "Cu 0.00 1.81 -1.81", "Cu 0.00 -1.81 1.81", "Cu 0.00 1.81 1.81", "Cu 1.81 -1.81 0.00", "Cu 1.81 0.00 -1.81", "Cu 1.81 1.81 0.00", "Cu 1.81 0.00 1.81", "Cu 0.00 -3.58 0.00", "Cu 0.00 0.00 -3.58", "Cu 0.00 0.00 3.58", "Cu 0.00 3.58 0.00", "Cu 3.60 0.00 0.00", "Cu -3.58 -1.78 -1.78", "Cu -3.58 -1.78 1.78", "Cu -3.58 1.78 -1.78", "Cu -3.58 1.78 1.78", "Cu -1.80 -3.57 -1.79", "Cu -1.80 -3.57 1.79", "Cu -1.80 -1.79 -3.58", "Cu -1.80 1.79 -3.57", "Cu -1.80 -1.79 3.58", "Cu -1.80 3.58 1.79", "Cu -1.80 1.79 3.58", "Cu -1.80 3.58 -1.79", "Cu 1.80 -3.58 1.79", "Cu 1.80 -3.58 -1.79", "Cu 1.80 -1.79 -3.58", "Cu 1.80 1.79 -3.58", "Cu 1.80 3.58 -1.79", "Cu 1.80 -1.79 3.58", "Cu 1.80 1.79 3.58", "Cu 1.80 3.58 1.79", "Cu 3.59 -1.79 -1.79", "Cu 3.59 -1.79 1.79", "Cu 3.59 1.79 1.79", "Cu 3.59 1.79 -1.79"], "highest_saddle": ["Ru 0.00 0.00 0.00", "Cu -0.95 0.95 2.00", "Cu 0.95 -0.95 -2.00", "Cu 0.95 -0.95 2.00", "Cu -0.95 0.95 -2.00", "Cu -0.86 2.59 0.00", "Cu -2.60 0.86 0.00", "Cu 2.60 -0.86 0.00", "Cu 0.86 -2.60 0.00", "Cu 0.87 2.63 1.78", "Cu -2.63 -0.88 1.78", "Cu 2.63 0.87 1.78", "Cu 0.87 2.63 -1.78", "Cu -0.87 -2.63 1.78", "Cu -2.63 -0.88 -1.78", "Cu 2.63 0.87 -1.78", "Cu -0.87 -2.63 -1.78", "Cu 2.64 2.63 0.00", "Cu -2.64 -2.64 0.00", "Cu 0.91 0.91 3.64", "Cu -0.91 -0.91 3.64", "Cu 0.91 0.91 -3.64", "Cu -0.91 -0.91 -3.64", "Cu -2.69 2.69 1.79", "Cu -2.69 2.69 -1.79", "Cu 2.69 -2.69 1.79", "Cu 2.69 -2.69 -1.79"]}, "warnings_in_any_run_including_those_set_aside": {"cutoff_below_recommended": "The cutoff of 420 eV is below the recommended 500 eV.", "lost_moment": "An atom or the cell lost its initial magnetic moment.", "neb_electronic_states": "The barrier may be based on energies from two different electronic states."}, "run_times": ["a stretch of the search, which is many r²SCAN relaxations and elastic bands, in our DFT code, 2 runs (107 atoms): 2,164 to 7,103 s each on 32 vCPUs (AMD EPYC).", "r²SCAN single point, at the higher cutoff and on the finer mesh, in our DFT code, 3 runs (107 atoms): 746 to 1,776 s each on 16 vCPUs (AMD EPYC).", "r²SCAN single point, at the higher cutoff and on the finer mesh, in our DFT code, 3 runs (107 atoms): 555 to 1,370 s each on 32 vCPUs (AMD EPYC).", "r²SCAN relaxation and single point of a cell without the pair, in our DFT code, 3 runs (107 to 108 atoms): 389 to 1,535 s each on 16 vCPUs (AMD EPYC).", "r²SCAN relaxation and single point of a cell without the pair, in our DFT code (108 atoms): 1,043 s on 32 vCPUs (AMD EPYC)."]}